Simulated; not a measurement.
{"formula": "Co2VO3(PO4)", "space_group": "Cm", "property": "Bader charges", "method": {"name": "r²SCAN+U (U = 2.3 eV on Co and 1 eV on V), with Bader's analysis of the density", "program": "our DFT code", "known_error": "In our tests on over 100 crystals, our DFT code's and VASP's mean charges of an element differed by 0.01 e in the median, and by about 0.3 e at most, in perchlorates, where our DFT code's match a calculation with all the electrons."}, "notes": ["Sites are numbered by element in the order of the structure's list, and are given only where an element's atoms differ by 0.05 e or more.", "A Bader charge is not an oxidation state: in a salt it's usually smaller, and in an alloy it also counts how the atoms share the space.", "Our own script averages the atoms' charges, and gives any maximum of the density on a bond between two like atoms of a non-metal or metalloid to those atoms.", "The remaining notes are on the crystal's structure and ground state.", "In our tests on oxides, the gap in r²SCAN with a U missed measured ones by 0.5 eV on average, and was about as often too wide as too narrow.", "r²SCAN+U can choose the wrong magnetic order, or give one to a crystal that really has none."], "caution": "The crystal's structure or ground state is in some doubt; see the notes after the results.", "structure": {"cell": {"a": 6.364, "b": 8.432, "c": 4.773, "beta": 102.69}, "sites": [["Co", "4b", 0, 0.1906, 0], ["V", "2a", 0.2526, 0, 0.5962], ["P", "2a", 0.722, 0, 0.4071], ["O", "2a", 0.1181, 0, 0.2426], ["O", "2a", 0.5227, 0, 0.5426], ["O", "2a", 0.9134, 0, 0.6725], ["O", "4b", 0.2224, 0.3501, 0.2265], ["O", "4b", 0.2575, 0.171, 0.7883]], "relaxed_in": "r²SCAN+U (U = 2.3 eV on Co and 1 eV on V)", "starting_structure": "a calculated one from the Open Quantum Materials Database"}, "values": {"mean_charges_e": {"Co": 1.49, "V": 2.35, "P": 3.89, "O": -1.32}, "charges_of_unlike_sites_e": {"O1": -1.1, "O2": -1.41, "O3": -1.51, "O4": -1.52, "O5": -1.08}, "mean_basin_volumes_Å3": {"Co": 9.9, "V": 6.9, "P": 2.7, "O": 13.7}}, "ground_state": {"method": "r²SCAN+U", "program": "our DFT code", "energy_above_hull_meV_per_atom": 9, "magnetic_order": "ferromagnetic", "kind_of_order_is_decided_in_this_method": false}, "notes_on_the_results": {"notes": ["The remaining notes are on the crystal's structure and ground state.", "The magnetic order is undecided, since the lowest states are too close to rank with confidence."]}, "run_times": {"this_property": ["Our DFT code, r²SCAN+U single point with Bader charges (11 atoms, 360 k-points, spin-polarised): 49 s on 16 vCPUs (AMD EPYC)."]}}